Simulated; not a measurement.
{"series": "β-Hydride elimination from OEt in Zn(OEt)Z, in the gas", "what_changes": "the ligand Z, which stays", "about": "These values are gathered from the members' own records, and the series may have further members that aren't given here. A pair of members is compared in the methods that have both. The methods disagree on it if two put it in opposite orders, each by more than any stated margin, and it's otherwise too close to tell if one is within that margin. Signs are counted likewise. A percentage is null where the mean size is within the margin. Agreement between methods doesn't show that they're right.", "quantities": [{"quantity": "the reaction's enthalpy at 298 K, in kJ/mol", "methods_and_checks": ["Single points, in Gaussian bases, on PBE0-D3(BJ) structures, with shared vibrational and spin–orbit terms. CCSD(T) is in a triple-zeta basis, with MP2's correction to quadruple zeta. A member may never have been made. The check that follows covers only the members that are marked as within it. On 16 measured enthalpies of reductive elimination (of H2, CH4, SiH4 or a halogen, mostly from groups 13 and 14), ωB97M-V is off by a mean of 11 kJ/mol (3.7%), and passes the marks that were set beforehand."], "members": [{"member": "ZnH(OEt) (Z = H)", "ωB97M-V": 101.1, "PBE0-D3(BJ)": 110.0, "r²SCAN-D4": 110.7, "ωB97M(2)": 107.0, "CCSD(T)": 113.9}, {"member": "ZnMe(OEt) (Z = Me)", "ωB97M-V": 98.5, "PBE0-D3(BJ)": 107.6, "r²SCAN-D4": 107.1, "ωB97M(2)": 104.2, "CCSD(T)": 109.9}, {"member": "ZnCl(OEt) (Z = Cl)", "ωB97M-V": 75.1, "PBE0-D3(BJ)": 84.9, "r²SCAN-D4": 82.5, "ωB97M(2)": 81.5, "CCSD(T)": 89.1}, {"member": "Zn(OEt)2 (Z = OEt, ethoxo)", "ωB97M-V": 75.3, "PBE0-D3(BJ)": 85.1, "r²SCAN-D4": 82.5, "ωB97M(2)": 80.5, "CCSD(T)": 87.0}], "agreement": {"margin": 4.0, "all methods": {"on_each_member's_sign": {"agree": 4, "disagree": 0}, "on_each_pair's_order": {"agree": 4, "disagree": 0, "too_close_to_tell": 2}}, "PBE0-D3(BJ) against ωB97M-V": {"on_each_member's_sign": {"agree": 4, "disagree": 0}, "on_each_pair's_order": {"agree": 4, "disagree": 0, "too_close_to_tell": 2}, "mean_difference": 9.4, "mean_absolute_difference_as_percent_of_the_mean_size": 10.7, "mean_absolute_difference_in_changes_between_members_as_percent_of_their_mean_size": 3.4}, "r²SCAN-D4 against ωB97M-V": {"on_each_member's_sign": {"agree": 4, "disagree": 0}, "on_each_pair's_order": {"agree": 4, "disagree": 0, "too_close_to_tell": 2}, "mean_difference": 8.2, "mean_absolute_difference_as_percent_of_the_mean_size": 9.4, "mean_absolute_difference_in_changes_between_members_as_percent_of_their_mean_size": 8.3}, "ωB97M(2) against ωB97M-V": {"on_each_member's_sign": {"agree": 4, "disagree": 0}, "on_each_pair's_order": {"agree": 4, "disagree": 0, "too_close_to_tell": 2}, "mean_difference": 5.8, "mean_absolute_difference_as_percent_of_the_mean_size": 6.6, "mean_absolute_difference_in_changes_between_members_as_percent_of_their_mean_size": 3.8}, "CCSD(T) against ωB97M-V": {"on_each_member's_sign": {"agree": 4, "disagree": 0}, "on_each_pair's_order": {"agree": 4, "disagree": 0, "too_close_to_tell": 2}, "mean_difference": 12.5, "mean_absolute_difference_as_percent_of_the_mean_size": 14.3, "mean_absolute_difference_in_changes_between_members_as_percent_of_their_mean_size": 8.8}}}, {"quantity": "the saddle point's enthalpy over the separate reactants at 298 K, in kJ/mol", "methods_and_checks": ["Single points, in Gaussian bases, on PBE0-D3(BJ) structures, with shared vibrational and spin–orbit terms. CCSD(T) is in a triple-zeta basis, with MP2's correction to quadruple zeta. A member may never have been made. The check that follows covers only the members that are marked as within it. A check on 9 measured activation energies (of β-hydride elimination from alkyls of B, Al and Ga, and of the decay of SiH4, Si2H6 and GeH4) missed its marks, as only 5 gave a saddle in PBE0. With ωB97M-V added for such saddles, 9 of the same cases give one, and ωB97M-V is off by a mean of 10 kJ/mol (6.3%), and most on Si2H6, whose saddle lies under its products. Its changes between like molecules are 83% off, and too few are clear for a verdict."], "members": [{"member": "ZnH(OEt) (Z = H)", "ωB97M-V": 138.7, "PBE0-D3(BJ)": 135.5, "r²SCAN-D4": 125.5, "ωB97M(2)": 142.6, "CCSD(T)": 139.8}, {"member": "ZnMe(OEt) (Z = Me)", "ωB97M-V": 141.8, "PBE0-D3(BJ)": 138.3, "r²SCAN-D4": 128.3, "ωB97M(2)": 145.6, "CCSD(T)": 142.9}, {"member": "ZnCl(OEt) (Z = Cl)", "ωB97M-V": 140.7, "PBE0-D3(BJ)": 138.1, "r²SCAN-D4": 129.9, "ωB97M(2)": 144.7, "CCSD(T)": 140.0}, {"member": "Zn(OEt)2 (Z = OEt, ethoxo)", "ωB97M-V": 142.7, "PBE0-D3(BJ)": 139.9, "r²SCAN-D4": 131.2, "ωB97M(2)": 146.1, "CCSD(T)": 142.3}], "agreement": {"margin": 4.0, "all methods": {"on_each_member's_sign": {"agree": 4, "disagree": 0}, "on_each_pair's_order": {"agree": 0, "disagree": 0, "too_close_to_tell": 6}}, "PBE0-D3(BJ) against ωB97M-V": {"on_each_member's_sign": {"agree": 4, "disagree": 0}, "on_each_pair's_order": {"agree": 0, "disagree": 0, "too_close_to_tell": 6}, "mean_difference": -3.02, "mean_absolute_difference_as_percent_of_the_mean_size": 2.1, "mean_absolute_difference_in_changes_between_members_as_percent_of_their_mean_size": null}, "r²SCAN-D4 against ωB97M-V": {"on_each_member's_sign": {"agree": 4, "disagree": 0}, "on_each_pair's_order": {"agree": 0, "disagree": 0, "too_close_to_tell": 6}, "mean_difference": -12.2, "mean_absolute_difference_as_percent_of_the_mean_size": 8.7, "mean_absolute_difference_in_changes_between_members_as_percent_of_their_mean_size": null}, "ωB97M(2) against ωB97M-V": {"on_each_member's_sign": {"agree": 4, "disagree": 0}, "on_each_pair's_order": {"agree": 0, "disagree": 0, "too_close_to_tell": 6}, "mean_difference": 3.77, "mean_absolute_difference_as_percent_of_the_mean_size": 2.7, "mean_absolute_difference_in_changes_between_members_as_percent_of_their_mean_size": null}, "CCSD(T) against ωB97M-V": {"on_each_member's_sign": {"agree": 4, "disagree": 0}, "on_each_pair's_order": {"agree": 0, "disagree": 0, "too_close_to_tell": 6}, "mean_difference": 0.275, "mean_absolute_difference_as_percent_of_the_mean_size": 0.6, "mean_absolute_difference_in_changes_between_members_as_percent_of_their_mean_size": null}}}]}